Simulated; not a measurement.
{"formula": "Ag2SiF7", "space_group": "C2/c", "property": "refractive index and optical absorption", "method": {"name": "r²SCAN+rVV10 by independent particles, moved to HSE06's gap, without excitons, local fields, phonons or spin–orbit coupling", "program": "dft", "known_error": "We have no test on magnets, and in our tests on 54 other crystals with direct gaps over 1.2 eV, it missed the refractive index measured below the gap by 3% on average."}, "notes": ["The onsets share the error of HSE06's gap. We have no test on such magnets, and in our tests on 44 magnetic insulators of 3d metals HSE06 missed the measured gap by 0.7 eV on average.", "The remaining notes are on the crystal's structure and ground state.", "r²SCAN+rVV10 can choose the wrong magnetic order, or give one to a crystal that really has none."], "caution": "Some of these results are doubtful; see the notes after them.", "structure": {"cell": {"a": 11.412, "b": 7.179, "c": 7.616, "beta": 129.75}, "sites": [["Ag", "8f", 0.1943, 0.1586, 0.3079], ["Si", "4e", 0, 0.7374, 0.25], ["F", "4e", 0, 0.2461, 0.25], ["F", "8f", 0.1029, 0.086, 0.9497], ["F", "8f", 0.106, 0.4196, 0.956], ["F", "8f", 0.1215, 0.2493, 0.6954]], "relaxed_in": "r²SCAN+rVV10", "starting_structure": "a calculated one from the Alexandria database"}, "values": {"refractive_index_at_long_wavelengths": 2.2, "electronic_permittivity": 5.0, "refractive_index_at_589_nm": 1.48, "refractive_index_at_589_nm_by_polarisation": {"nearly perpendicular to the ab plane": 0.98, "along b": 1.4, "at 8° from a": 2.07}, "birefringence_at_long_wavelengths": 0.914, "birefringence_at_589_nm": 1.093, "abbe_number": null, "onset_of_direct_absorption_at_1_per_μm_eV": 1.34, "onset_above_band_gap_eV": 0.0, "onset_of_direct_absorption_at_10_per_μm_eV": 1.41, "direct_absorption_at_589_nm_per_μm": 15, "efficiency_of_an_ideal_solar_cell_0.5_μm_thick_by_direct_absorption_percent": 33.6}, "ground_state": {"method": "r²SCAN+rVV10", "program": "dft", "energy_above_hull_meV_per_atom": 74, "magnetic_order": "antiferromagnetic"}, "notes_on_the_results": {"notes": ["Every transition is moved up by 0.93 eV, which makes the least direct gap 1.34 eV, as in HSE06. That is also its band gap.", "The transition across r²SCAN+rVV10's least direct gap is weak: its Kane energy 2|p|²/m is 0.17 eV, as a mean over polarisations. That is summed over the 2 transitions within about 0.03 eV of the lowest. No transition at that point up to 3.0 eV higher has a mean Kane energy of 1 eV. But absorption is strong just above that gap, so the transition across the least direct gap doesn't describe the edge.", "The polarisations' onsets lie close together: their spread, from where one reaches 1 per μm to where all do, is 0.08 eV.", "Up to 8 eV, the mean ε₂, smoothed by 0.1 eV, has peaks of 11 at 1.5 eV, 2.6 at 2.5 eV, 2.5 at 2.9 eV and 0.86 at 6.4 eV.", "Light of 589 nm lies above the direct gap, so the index there is the real part of a complex one, which we haven't tested and which can change fast with the wavelength. The mean index rises by 0.0896 from 656 to 486 nm, for an Abbe number of 5.4, which doesn't count, since the crystal absorbs at or near those wavelengths.", "The mean indices, the absorption, its onsets and the efficiency are from n and k averaged over the three principal polarisations, whose permittivities are the eigenvalues of the complex tensor. The electronic permittivity is the mean of those eigenvalues in the static limit, and so needn't be the mean index squared. At 589 nm the three polarisations have indices of 1.03, 1.40 and 2.01, and coefficients 4πk/λ of 30, 5.2 and 9.0 per μm. The principal polarisations aren't all linear here, so their indices differ from those of linear ones, which give the birefringence. Where the polarisations differ much, a real film or powder can be far from their mean, depending on its grains' size and orientation. Strong transitions at lower photon energies push at least one polarisation's ε₁ near or below zero there. Local fields and those transitions' lifetimes would move and weaken that resonance, so the values at this wavelength are only rough.", "Sunlight (AM1.5G) offers 35.0 mA/cm² above the band gap of 1.34 eV, of which a film 500 nm thick on a mirror, with no reflection at its front, absorbs 34.9. With only the radiative loss of a perfect absorber with that gap, a film's efficiency would be 33.6%. That is as uncertain as the absorption near the edge.", "The shift exceeds the gap that it corrects, so the strength of the absorption near the edge is uncertain. Where that absorption is strong, the index is uncertain too, even at long wavelengths. In a magnet one shift for all transitions is crude, and those within an ion's own shell, which colour many such crystals, are missing.", "The remaining notes are on the crystal's structure and ground state.", "The crystal's strongest bonds, judged by their lengths, formed layers before its relaxation, and now form a three-dimensional network.", "In r²SCAN+rVV10, a gap as narrow as this crystal's is often half the real one, or less."]}, "run_times": {"this_property": ["HSE06 single point with band energies (40 atoms, 3×3×3 k-mesh, bands at 8 k-points, spin-polarised): 82 s on 32 vCPUs (AMD EPYC).", "r²SCAN+rVV10 single point with independent-particle optics (40 atoms, 192 k-points, 48-point k-mesh for the optics, 290 bands, k·p interpolation between the k-points, spin-polarised): 2.9 min on 16 vCPUs (AMD EPYC).", "r²SCAN+rVV10 single point with independent-particle optics (40 atoms, 192 k-points, 1 k-point for the optics, 45 empty bands, spin-polarised): 1.8 min on 16 vCPUs (AMD EPYC).", "Together these used 2.0 vCPU-hours."]}}